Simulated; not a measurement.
{"formula": "CaMn7O12", "space_group": "Im-3", "property": "optical response and colour of a metal", "method": {"name": "r²SCAN+U (U = 1.7 eV on Mn)", "program": "dft", "known_error": "In our tests on 21 metals, its reflectance near 633 nm missed the measured one by 4 percentage points in the median, but by 19 to 28 in copper, TiN and AuAl₂, and in an earlier test by 38 in VN."}, "notes": ["The spectrum is that of independent particles, without local fields or spin–orbit coupling. The free electrons' damping isn't calculated, but taken as 0.1 eV. The transitions between bands are smeared by 0.1 eV, and their lifetimes, which would smooth peaks and dips, are left out.", "A reflectance is a flat surface's at normal incidence, and the colour is that of its mirror reflection in daylight. They and ε are means over polarisations. The film is free-standing and has that mean ε, and the sunlight is AM1.5G. The sphere is far smaller than the wavelength, and a value for a range is a mean over photon energy. The dip is the lowest clear local minimum from 390 to 750 nm, and its place is only rough.", "These are the figures of the magnetic order that is given, and can change much with that order. The plasma energy and colour can be far off if the moments are false.", "The lowest plasmon is taken as the first energy at which ε₁ rises through zero with an ε₂ under 2, or under 5 if that zero is sharp. The strongest peak of energy loss can lie far higher. Over 8 eV ε₁ often grazes zero, so the plasmon can be many eV wide, and another zero could have counted. Its energy hasn't been tested against measurement.", "The remaining notes are on the crystal's structure and ground state.", "r²SCAN+U can choose the wrong magnetic order, or give one to a crystal that really has none."], "caution": "The crystal's structure or ground state is in some doubt; see the notes after the results.", "structure": {"cell": {"a": 7.388}, "sites": [["Ca", "2a", 0, 0, 0], ["Mn", "6b", 0, 0.5, 0.5], ["Mn", "8c", 0.25, 0.25, 0.25], ["O", "24g", 0, 0.1785, 0.3089]], "relaxed_in": "r²SCAN+U (U = 1.7 eV on Mn)", "starting_structure": "a measured one from the Crystallography Open Database"}, "values": {"unscreened_plasma_energy_of_free_electrons_eV": 2.86, "lowest_plasmon_eV": 9.94, "interband_onset_eV": null, "reflectance_percent": {"450 nm": 15, "550 nm": 14, "633 nm": 14, "650 nm": 15}, "permittivity_at_633_nm": {"ε1": 2.2, "ε2": 2.6}, "dip_in_reflectance": {"wavelength_nm": 600, "reflectance_percent": 13}, "interband_ε2": {"0.5 eV": 7.8, "0.75 eV": 9.3, "1 eV": 7.9, "1.25 eV": 4.5, "1.5 eV": 2.7, "2 eV": 2.4, "3 eV": 1.9, "5 eV": 6.9}, "colour_CIELAB": {"L*": 44, "a*": -1, "b*": -2, "C*": 2}, "sunlight_absorbed_by_an_opaque_piece_percent": 71, "daylight_through_a_10_nm_film_percent": 76, "absorption_of_a_small_sphere_in_water_um2_per_um3": {"400 to 700 nm": 12, "700 to 1350 nm": 20}, "mean_interband_ε2_from_800_to_2500_nm": 6.6}, "ground_state": {"method": "r²SCAN+U", "program": "dft", "energy_above_hull_meV_per_atom": 0, "magnetic_order": "ferromagnetic", "kind_of_order_is_decided_in_this_method": false}, "notes_on_the_results": {"notes": ["The mean ε₁ first rises through zero at 1.50 eV, but with an ε₂ of 2.9 that is too damped to count as a plasmon. With such a loss a zero counts only if its width is under a fifth of its energy, and this one's width is 0.49 eV. The lowest zero that is sharp, or has little loss, is the plasmon at 9.94 eV.", "Up to 8 eV, the mean ε₂ of the transitions between bands has a local peak of 7.1 at 5.1 eV. It is already over 1 at 0.3 eV, the lowest energy that is looked at, so no onset is given. A clear window, in which it stays under 1 just above the plasmon, is looked for only where the plasmon lies under 5 eV.", "Between 0.5 and 5 eV, a small sphere of it in water absorbs with its most prominent peak at 1.34 eV, where its cross-section for each volume is 30 μm² per μm³ and ε is −1.7 + 4.1i. The sphere's plasmon needs ε₁ near −3.5 and a small ε₂.", "The remaining notes are on the crystal's structure and ground state.", "The crystal's relaxation began in space group R-3 with 20 atoms in the primitive cell, and ended within 0.03 Å of the higher symmetry of space group Im-3.", "The Mn ions lie on a symmetry axis and, by a rough count from the net moment, may have their d level partly filled, and no run started from a Jahn–Teller distortion that alternates from ion to ion. So r²SCAN+U could have missed a gap that needs such a distortion, or an order of the orbitals or charges.", "The ground state's Fermi level lies about 1.0 eV above a gap of about 0.5 eV, with 3 electrons between them for every 20 atoms.", "The crystal comes out as a metal with its U, which suits insulators: a U favours moments, and an order of charges or orbitals that would open a gap can be missed."]}, "run_times": {"this_property": ["r²SCAN+U single point with independent-particle optics (20 atoms, 8×8×8 k-mesh, 109 empty bands, spin-polarised): 2.4 h on 16 vCPUs (AMD EPYC)."]}}